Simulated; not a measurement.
{"stack_from_the_bottom_up": "NiSi(010) | about 3 F atoms per nm² | NiSi(010)", "subject": "The electrical resistance and the adhesion of a join that holds foreign atoms, such as an etch, a precursor or the air leaves, as at the floor of a via in a chip's wiring.", "series": ["Conductors on both sides of about 3 F atoms per nm² (what changes is the conductor)", "F between two crystals of NiSi(010) (what changes is its amount)", "About 3 foreign atoms per nm² between two crystals of NiSi(010) (what changes is their element)"], "method": {"structure": "Plane-wave PAW r²SCAN in our DFT code, at 0 K, with a smooth cutoff centred on 570 eV and no spin–orbit coupling. The slab has 110 atoms and 57 Å², with vacuum beyond it and a dipole correction. Its crystals share one plane lattice, at which each bulk was relaxed along the normal. Each lead's outer planes keep that bulk's spacing, and the upper ones move as one block. The rest was relaxed with 14 k-points in the plane and 0.2 eV of Gaussian smearing, without spin.", "search": "The learned potentials PET-MAD-XS and PET-MAD proposed forms, in 1,395 relaxations and short anneals. Those varied each crystal's translation and twin, the foreign atoms' places, those of a compound's unlike atoms, and the number of each lead's atoms at its face (by whole formula units), which come from or go to its bulk. 2 of 4 independent searches ended within 0.01 J/m² of PET-MAD's lowest. r²SCAN relaxed 13 forms, and the lowest that kept both leads' crystals whole is given, whose start PET-MAD had put 0.05 J/m² over its own. The faces, their orientation and the repeat were chosen, and the foreign atoms were kept at the join and from forming a gas's molecules, so their loss wasn't tried.", "resistance": "Landauer transmission at zero bias between two semi-infinite perfect crystals, from plane-wave PAW DFT in our DFT code, in r²SCAN, PBEsol and LAK (the meta-GGA of Lebeda, Aschebrock and Kümmel), all on one structure. The junction's potential comes from a slab of 206 atoms, with about 15 Å or more of each crystal, k-points that span 38 Å or more, a Gaussian smearing of 0.1 eV and no search for lower electronic states. Each crystal's potential comes from a bulk run of its own. The plane waves fade out smoothly around 570 eV in r²SCAN, 510 eV in PBEsol and 570 eV in LAK. The conductance per area, G, is averaged over the electrons' energies at 300 K, with the atoms at rest, and is summed over 74 inequivalent k-points in r²SCAN, on a fixed mesh of 12×12. With G₁ and G₂ the perfect crystals' ballistic conductances, the specific resistance is 1/G − (1/G₁ + 1/G₂)/2, a formula that takes the arriving electrons' directions to be randomised. 1 fΩ m² is 10⁻¹⁵ Ω m².", "adhesion": "The work of separation is the least that was found for a cut at the join, with the foreign atoms free to take any place on either face, so a fast crack may need more. The leads' atoms only relax after each such move, though that can rebuild a face. None comes from or goes to the bulk on parting, so the faces keep any vacancies of the join. The potentials relaxed 688 partings, and r²SCAN their best 6. Those came from two independent searches, whose works agreed within 0.01 J/m². They tried other places for the foreign atoms only in cuts that ran among them or within about a plane of the nearest, though then from any depth, and only relaxed the other cuts. Each half keeps the stack's plane lattice, and was shaken and relaxed by r²SCAN, with no other search for reconstructions. The energies are single points with 30 k-points and 0.15 eV of smearing, extrapolated to none, each with a search for lower electronic states, which tries other magnetic orders in r²SCAN only. PBEsol and RPBE use r²SCAN's structures, scaled evenly to their own mean volume of the two leads."}, "checks_and_errors": {"resistance": "This method missed its lab check. On sharp joins of 27 pairs of elemental metals, the main method differed from the resistances measured in cold, mostly sputtered multilayers by a factor of 1.8 on average, with 16 too high, and several off by over threefold. A magnet counted by a quarter of the sum of its two spins' resistances. Without the 4 pairs that mix most in those samples the mean factor was 1.6. Where two pairs' measurements differ by over 75%, it ordered them rightly 83% of the time. Through a layer of h-BN it was many orders of magnitude under the one measurement, whose transferred sheet may not have been in clean contact. We found no usable measurement for a conducting liner, a residue or a compound's join. As a second code, SIESTA with TBtrans repeated 88 of our smaller junctions in PBEsol, on the same structures and by the same formula. Of those, 53 had a liner or residue, and 81 were drawn at random. It gave no result on 2 more. It hadn't finished 2 more. Our DFT code's whole resistance differed from SIESTA's by a median 1.9%, and by at most 17%.", "adhesion": "Works of adhesion missed our lab check, on 12 similar pairs, nearly all with Cu. Clean cells at 0 K differed from the measurements, most of which were made hot, by 99% of their size on average (10 too high).", "our_tests_of_these_stacks": "In 12 stacks, longer leads with refined k-points moved the resistance by under 4%, but by 9% through graphene. In eight, denser k-points moved the work by under 1%. The structure is far less sure. Nearly tied forms have differed twofold in resistance. In ten such joins a repeat of 1.6 to 2 times the area, with nearly the same amount, changed the resistance by a median 11% and by up to 33%. It changed the work by a median 11% and by up to 43%, except that the weakest join's doubled. Those changes include any misses of the searches. In 12 drawn at random, a search of twice the effort from another seed ended over 0.01 J/m² lower twice and higher twice, by up to 0.09 J/m² (about 4% of a typical work). ", "limits": "A join with foreign atoms is in the lowest form that was found with the conductors' faces free to rearrange, and not as a process would leave it. Leads of one conductor are aligned or twinned, so their clean join has no ordinary grain boundary and little or no resistance, whereas two conductors' has its own. The repeat is too small for wide islands. Semilocal functionals can make an oxide or a halide conduct too well."}, "layers_in_r²SCAN": {"lower NiSi": {"crystal": "MnP type", "axes_of_its_indices_A": [5.1, 3.3, 5.6], "surface_cells": 2, "principal_strains_in_the_plane_percent": [0.0, 0.0], "strain_along_the_normal_percent": 0.0}, "F": {"atoms": {"F": 2}, "atoms_per_nm2": 3.5, "range_of_their_heights_A": 0.12}, "upper NiSi": {"crystal": "MnP type", "axes_of_its_indices_A": [5.1, 3.3, 5.6], "surface_cells": 2, "principal_strains_in_the_plane_percent": [0.0, 0.0], "strain_along_the_normal_percent": 0.0, "least_angle_between_its_closest_rows_and_those_of_the_crystal_below_deg": 0}, "the_conductor's_atoms_at_the_join_beyond_two_perfect_faces": -4}, "resistance": {"by_method": {"r²SCAN": {"specific_resistance_fOhm_m2": 1.54, "conductance_per_fOhm_m2": 0.2999, "perfect_crystal's_ballistic_conductance_per_fOhm_m2": 0.557, "percent_of_channels_reflected": 46.2, "change_in_the_resistance_on_every_other_k_point_percent": -0.6}, "PBEsol": {"specific_resistance_fOhm_m2": 1.48, "conductance_per_fOhm_m2": 0.3095, "perfect_crystal's_ballistic_conductance_per_fOhm_m2": 0.57, "percent_of_channels_reflected": 45.7, "change_in_the_resistance_on_every_other_k_point_percent": -2.3}, "LAK": {"specific_resistance_fOhm_m2": 1.59, "conductance_per_fOhm_m2": 0.2946, "perfect_crystal's_ballistic_conductance_per_fOhm_m2": 0.554, "percent_of_channels_reflected": 46.8, "change_in_the_resistance_on_every_other_k_point_percent": -0.9}}, "range_across_methods_as_percent_of_their_mean": 7.5, "what_it_adds_to_a_via_of_10_by_10_nm_in_r²SCAN_ohm": 15.4}, "adhesion": {"the weakest cut": {"work_of_separation_J_m2": {"r²SCAN": 2.24, "PBEsol": 2.48, "RPBE": 1.6}, "F_atoms_on_each_half": {"lower": 2, "upper": 0}, "outer_layers_of_each_relaxed_half_ending_at_its_face": {"lower": "4 Ni + 4 Si / 4 Ni + 4 Si / 2 F", "upper": "4 Ni + 4 Si / 4 Ni + 4 Si (over 0.8 Å) / 2 Ni + 2 Si"}, "work_functions_of_the_parted_faces_in_r²SCAN_eV": {"lower half": 5.44, "upper half": 4.54}}}, "other_low_forms": [{"r²SCAN_energy_over_the_given_form_J_m2": 0.016, "the_conductor's_atoms_at_the_join_beyond_two_perfect_faces": -2, "r²SCAN_specific_resistance_fOhm_m2": 1.42}, {"r²SCAN_energy_over_the_given_form_J_m2": 0.062, "r²SCAN_specific_resistance_fOhm_m2": 1.53}], "with_copper_for_comparison": {"Cu(111) | about 3 F atoms per nm² | Cu(111)": {"specific_resistance_fOhm_m2": {"r²SCAN": 0.25, "PBEsol": 0.247, "LAK": 0.255}, "work_of_separation_J_m2": {"r²SCAN": 2.35, "PBEsol": 2.46, "RPBE": 1.5}, "notes": ["On parting, 1 Cu of the leads moved by over 1 Å (up to 2.6), and the work includes whatever that rebuilding gains."]}}, "bonds_and_charges_in_r²SCAN": {"F": {"its_atoms": {"F": {"atoms": 2, "mean_bader_charge_e": -0.94}}, "their_neighbours": {"F-F": {"shortest_A": 2.35}, "F-Si": {"shortest_A": 1.7, "within_2.02_A": {"for_each_atom": 1.5, "mean_A": 1.81}}, "F-Ni": {"shortest_A": 2.86}}, "the_leads'_atoms_within_its_range_of_heights": {"Ni": {"atoms": 1, "mean_bader_charge_e": -0.78}}, "the_leads'_atoms_that_it_touches_beyond_that_range": {"Si": {"atoms": 3, "mean_bader_charge_e": 0.99}}}, "the leads' deeper relaxed planes": {"lower NiSi": {"Si": {"atoms": 10, "mean_bader_charge_e": 0.55}, "Ni": {"atoms": 12, "mean_bader_charge_e": -0.54}}, "upper NiSi": {"Ni": {"atoms": 12, "mean_bader_charge_e": -0.53}, "Si": {"atoms": 12, "mean_bader_charge_e": 0.56}}}, "net_bader_charge_e_per_nm2": {"F": -3.3}}, "notes": ["From the bottom up, the repeat's layers of atoms around the F are 4 Ni + 4 Si / 4 Ni + 4 Si / 3 Si + 2 F + 2 Ni / 4 Ni + 3 Si / 4 Ni + 4 Si, with 1.6, 1.6, 1.6 and 1.6 Å between their mean heights. The plane there that the fewest bonds between the leads' atoms cross has 67% as many as in the lower crystal, counting a bond as fading from 2.33 to 2.6 Å.", "On parting, 1 Si of the leads moved by over 1 Å (up to 1.4), and the work includes whatever that rebuilding gains."], "structure": {"about": "The relaxed slab. Its first 24 atoms and its next 24 are perfect crystal, which the lower and the upper lead continue.", "cell_A": [[7.5598, 0.0, 0.0], [0.6485, 7.5319, 0.0], [0.0, 0.0, 36.0]], "atoms_A": [["Si", 5.683, 3.922, 9.844], ["Si", 1.579, 0.156, 9.844], ["Si", 6.043, 0.783, 9.844], ["Si", 2.587, 4.549, 9.844], ["Ni", 2.607, 2.285, 9.844], ["Ni", 6.711, 6.051, 9.844], ["Ni", 4.481, 7.474, 9.844], ["Ni", 0.377, 3.708, 9.844], ["Si", 4.123, 1.502, 8.172], ["Si", 0.668, 5.268, 8.172], ["Si", 5.131, 5.896, 8.172], ["Si", 1.027, 2.13, 8.172], ["Ni", 6.333, 2.343, 8.172], ["Ni", 2.878, 6.109, 8.172], ["Ni", 0.0, 0.0, 8.172], ["Ni", 4.104, 3.766, 8.172], ["Si", 5.683, 3.922, 6.5], ["Si", 1.579, 0.156, 6.5], ["Si", 6.043, 0.783, 6.5], ["Si", 2.587, 4.549, 6.5], ["Ni", 2.607, 2.285, 6.5], ["Ni", 6.711, 6.051, 6.5], ["Ni", 4.481, 7.474, 6.5], ["Ni", 0.377, 3.708, 6.5], ["Ni", 4.069, 3.743, 24.635], ["Ni", 8.173, 7.509, 24.635], ["Ni", 2.842, 6.086, 24.635], ["Ni", 6.298, 2.32, 24.635], ["Si", 0.992, 2.107, 24.635], ["Si", 5.096, 5.873, 24.635], ["Si", 0.632, 5.245, 24.635], ["Si", 4.088, 1.479, 24.635], ["Ni", 0.342, 3.685, 26.307], ["Ni", 4.446, 7.451, 26.307], ["Ni", 6.675, 6.028, 26.307], ["Ni", 2.571, 2.262, 26.307], ["Si", 2.552, 4.526, 26.307], ["Si", 6.007, 0.76, 26.307], ["Si", 1.544, 0.133, 26.307], ["Si", 5.648, 3.899, 26.307], ["Ni", 4.069, 3.743, 27.979], ["Ni", 8.173, 7.509, 27.979], ["Ni", 2.842, 6.086, 27.979], ["Ni", 6.298, 2.32, 27.979], ["Si", 0.992, 2.107, 27.979], ["Si", 5.096, 5.873, 27.979], ["Si", 0.632, 5.245, 27.979], ["Si", 4.088, 1.479, 27.979], ["Si", 6.182, 0.746, 16.51], ["Si", 2.592, 4.509, 16.448], ["Ni", 6.728, 6.043, 16.445], ["Ni", 0.395, 3.738, 16.392], ["Si", 4.192, 1.59, 14.718], ["Si", 0.715, 5.316, 14.801], ["Si", 5.152, 5.91, 14.809], ["Si", 1.064, 2.054, 14.959], ["Ni", 6.365, 2.329, 14.829], ["Ni", 2.893, 6.067, 14.729], ["Ni", 7.437, 0.005, 14.723], ["Ni", 4.136, 3.794, 14.823], ["Si", 5.705, 3.953, 13.164], ["Si", 1.574, 0.158, 13.239], ["Si", 6.027, 0.773, 13.134], ["Si", 2.586, 4.521, 13.165], ["Ni", 2.583, 2.277, 13.282], ["Ni", 6.716, 6.036, 13.088], ["Ni", 4.483, 7.484, 13.21], ["Ni", 0.391, 3.701, 13.166], ["Si", 4.098, 1.5, 11.518], ["Si", 0.677, 5.261, 11.499], ["Si", 5.112, 5.892, 11.492], ["Si", 1.044, 2.128, 11.532], ["Ni", 6.332, 2.346, 11.514], ["Ni", 2.872, 6.114, 11.529], ["Ni", 0.013, 0.006, 11.525], ["Ni", 4.094, 3.757, 11.509], ["Ni", 4.119, 3.725, 18.03], ["Ni", 7.447, -0.007, 18.211], ["Ni", 2.85, 6.067, 18.14], ["Ni", 6.488, 2.349, 18.027], ["Si", 1.19, 2.137, 17.908], ["Si", 5.071, 5.914, 18.006], ["Si", 0.684, 5.287, 18.073], ["Si", 5.706, 3.935, 16.477], ["Ni", 0.353, 3.708, 19.729], ["Ni", 4.475, 7.399, 19.692], ["Ni", 6.634, 6.025, 19.71], ["Ni", 2.618, 2.262, 19.659], ["Si", 2.565, 4.478, 19.666], ["Si", 5.883, 0.829, 19.612], ["Si", 1.626, 0.207, 19.599], ["Si", 5.67, 3.857, 19.64], ["Ni", 4.08, 3.727, 21.322], ["Ni", 7.519, 0.013, 21.231], ["Ni", 2.828, 6.083, 21.315], ["Ni", 6.312, 2.321, 21.342], ["Si", 1.015, 2.101, 21.293], ["Si", 5.068, 5.852, 21.325], ["Si", 0.646, 5.28, 21.315], ["Si", 4.088, 1.467, 21.288], ["Ni", 0.352, 3.688, 22.967], ["Ni", 4.44, 7.45, 22.969], ["Ni", 6.676, 6.027, 22.963], ["Ni", 2.577, 2.257, 22.978], ["Si", 2.554, 4.523, 22.973], ["Si", 6.015, 0.75, 22.963], ["Si", 1.526, 0.136, 22.945], ["Si", 5.654, 3.899, 22.977], ["F", 4.165, 0.958, 16.294], ["F", 1.835, 1.214, 16.414]]}, "run_times": ["r²SCAN relaxation of a bulk crystal, in our DFT code (8 atoms): 63 s on 16 vCPUs (Intel Xeon).", "r²SCAN relaxation of the bulk crystals on their common plane lattice, in our DFT code (8 atoms): 58 s on 16 vCPUs (AMD EPYC).", "search for the stack's forms with the learned potentials PET-MAD-XS and PET-MAD, 4 runs (112 atoms): 2,396 to 5,433 s each on 16 vCPUs (AMD EPYC).", "r²SCAN relaxation of the stack, in our DFT code, 13 runs (110 to 116 atoms): 257 to 1,399 s each on 16 vCPUs (AMD EPYC, AMD EPYC 9755, Intel Xeon, Intel Xeon 6975P-C, Intel Xeon Platinum 8259CL).", "r²SCAN single point of a strained bulk crystal, in our DFT code (8 atoms): 48 s on 16 vCPUs (AMD EPYC).", "r²SCAN single point, in our DFT code, 3 runs (110 to 112 atoms): 47 to 51 s each on one H100.", "search for the weakest cut with the learned potentials PET-MAD-XS and PET-MAD, 2 runs (110 atoms): 354 to 410 s each on 16 vCPUs (AMD EPYC).", "r²SCAN relaxation of one of the parted halves, in our DFT code, 12 runs (49 to 61 atoms): 63 to 189 s each on 16 vCPUs (AMD EPYC, AMD EPYC 9R45, Intel Xeon, Intel Xeon 6975P-C, Intel Xeon Platinum 8488C).", "r²SCAN single point, in our DFT code, 2 runs (50 to 60 atoms): 352 to 949 s each on 16 vCPUs (AMD EPYC, Intel Xeon).", "PBEsol relaxation of a bulk crystal, in our DFT code (8 atoms): 20 s on 16 vCPUs (AMD EPYC).", "PBEsol single point, in our DFT code, 2 runs (50 to 60 atoms): 284 to 405 s each on 16 vCPUs (Intel Xeon, Intel Xeon 6975P-C).", "RPBE relaxation of a bulk crystal, in our DFT code (8 atoms): 17 s on 16 vCPUs (AMD EPYC).", "RPBE single point, in our DFT code, 2 runs (50 to 60 atoms): 210 to 1,064 s each on 16 vCPUs (AMD EPYC, Intel Xeon).", "PBEsol single point, in our DFT code (110 atoms): 48 s on one H100.", "RPBE single point, in our DFT code (110 atoms): 30 s on one H100.", "r²SCAN transmission in our DFT code, 3 runs (206 to 208 atoms): 91 to 119 s each on one H100.", "PBEsol transmission in our DFT code (206 atoms): 74 s on one H100.", "LAK transmission in our DFT code (206 atoms): 136 s on one H100."]}